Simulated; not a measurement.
{"what": "The passage of one Sn atom through graphene with a six-atom hole (one ring) whose 6 rim atoms are replaced by O.", "series": ["Metals through graphene with a six-atom hole (one ring) whose 6 rim atoms are replaced by O (the metal changes)", "Sn through openings in graphene (the opening changes)"], "method": "Plane-wave PAW DFT in our DFT code, with a smooth cutoff about 540 eV, Gaussian smearing of 0.05 eV, a dipole correction and a search for lower electronic states at each minimum and top. Structures, and every value that names no other method, are from r²SCAN+rVV10 on a shifted 2×2 k-mesh, at its own lattice constant. The values of HSE06+rVV10, rev-vdW-DF2, RPBE are single points at those structures, and not their own minima or saddles. HSE06's rVV10 has our DFT code's own fitted damping. RPBE has no dispersion. Each value under energies includes the change that r²SCAN+rVV10 gave on a shifted 4×4 k-mesh. The periodic cell is neutral, with one guest, and the sheet free-standing, with no substrate, metal film or field. Energies are static, with no zero-point or thermal terms, and with collinear spin and no spin–orbit coupling.", "search": "The learned potential PET-MAD-S 1.6 proposed the structures: it dropped the atom on up to ten spots of each face (or of one, where they're alike) and put it at 16 random places in the sheet, all within 3.4 Å of the defect's middle. The minima and tops given here were then relaxed in r²SCAN+rVV10, with every atom free and the cell fixed, the tops by a climbing elastic band. The atom was also dropped into the widest channel in r²SCAN+rVV10 itself. The path is the lowest over all those hops, which may be joined through copies by symmetry. Hops that looked far lower than the highest weren't climbed. No path was tried on which the atom stays behind in place of one of the sheet's, so a lower route may exist. The landings and the path were chosen on the coarser k-mesh. In choosing the deepest minimum, one more within 0.15 eV of the lowest was also compared on the finer one.", "lab_check": "The barriers are unchecked, as we found no measured one for a metal's passage through a known opening. Against related measurements, mostly on supported sheets or bulk crystals, r²SCAN+rVV10 missed two of our marks. Taking a top under the free atom's energy plus 0.3 eV as passable, it gave 4 of 5 reported outcomes (3 of them inferred with DFT's help), but not the only one that was blocked, Au at bilayer silica. For K on graphene it gave a binding 46% (0.46 eV) stronger, and a height just over 7% lower, than those on graphite, against marks of 25% and 7%. It met our marks on 6 bond lengths in graphene's holes (1.2% off on average; 4 are EXAFS fits of N-doped carbon powders) and on adatoms' sites and magnetism (5 of 6 right, but not Co's site).", "known_errors": "The search can miss a lower path or minimum. A second one, with other random starts and twice the effort, moved 5 of 58 random cases' barriers by over 0.1 eV: one down by 0.4 eV (53%), and four up by 8 to 14%. Another learned potential led DFT to a barrier over 0.1 eV lower in 2 of 27 (by 4 to 5%), and to such a deeper minimum in 1 of 28 (by 7% of its binding). Cells about twice as large moved 10 barriers by 0.05 eV on average (1.5% of their mean, but 45% of the smallest), and their binding energies by up to 7%, though the cases that depend most on the k-mesh weren't among them. In 4 cases VASP, on the same structures, differed by up to 0.02 eV in the barrier (at most 8%) and up to 0.13 eV in the binding energy (29% of that one).", "definitions": "A minimum counts if the guest has pulled none of the sheet's atoms from its place and lies within 4.2 Å of the defect's axis, or else only where no other was found. A landing is the lowest such one that an atom dropped from that side relaxed into, which can lie within the sheet, or at which the proposed paths stopped at over 0.5 Å from the middle on that side, if the way from there has the same top. A barrier is the path's top over that landing, so it leaves out the energy to get away again afterwards. The binding energy is the free atom's and the empty sheet's, less that of the deepest minimum that counts, which needn't lie on the path. A height is over the sheet's middle plane, as that lies about the atom. The solid metal is β-Sn.", "empty_sheet": {"cell": "C60O6", "unstrained_lattice_constant_A": 2.455, "faces_are_alike": true, "widest_straight_channel_radius_to_the_nuclei_A": 2.83, "buckling_A": 0.0, "cell_moment_muB": {"r²SCAN+rVV10": 0.0, "HSE06+rVV10": 0.0, "rev-vdW-DF2": 0.0, "RPBE": 0.0}, "work_function_of_the_upper_face_eV": 4.06, "about": "This is the lowest form that was found from starts near the plain cut. One whose atoms have hopped to other sites could be lower.", "largest_move_as_the_opening_relaxed_A": 0.04}, "free_atom_moment_muB": {"r²SCAN+rVV10": 2.0, "HSE06+rVV10": 2.0, "rev-vdW-DF2": 2.0, "RPBE": 2.0}, "outcome": "From above the atom relaxes as far as it does from below, so no barrier was found on the way in. What holds it back is the depth of its minimum. Another drop stopped further out, at a height of 2.5 Å and 0.2 eV higher in r²SCAN+rVV10, and the hop in from there wasn't climbed.", "energies": {"barrier_from_above_eV": {"r²SCAN+rVV10": 0.0}, "binding_energy_eV": {"r²SCAN+rVV10": 0.62, "HSE06+rVV10": 0.54, "rev-vdW-DF2": 0.7, "RPBE": -0.12}, "deepest_minimum_over_the_solid_metal_eV": {"r²SCAN+rVV10": 2.77}, "deepest_minimum_over_an_adatom_on_the_perfect_sheet_eV": {"r²SCAN+rVV10": -0.15, "HSE06+rVV10": -0.09, "rev-vdW-DF2": -0.23, "RPBE": 0.09}}, "agreement": {"binding_energy": "The 4 functionals span 0.82 eV (132% of r²SCAN+rVV10's value), and differ in sign."}, "landing_from_above": {"height_A": -0.0, "nearest_neighbours_A": {"O": [2.79, 2.8, 2.8, 2.82, 2.82, 2.83]}, "guest_hirshfeld_moment_muB": 0.89, "guest_bader_charge_e": 0.85, "largest_move_of_a_sheet_atom_A": 0.02, "cell_moment_muB": {"r²SCAN+rVV10": 1.73, "HSE06+rVV10": 1.99, "rev-vdW-DF2": 1.01, "RPBE": 1.07}, "about_the_moments": "On the finer k-mesh r²SCAN+rVV10 gives the cell 1.01 μB, so these moments, and the splitting of any levels, come partly from the coarser one.", "work_function_of_the_upper_face_eV": 3.25}, "structures": {"about": "Cartesian positions in Å, from r²SCAN+rVV10, of the guest and of 24 of the sheet's atoms about its way.", "cell": [[14.728, 0.0, 0.0], [-7.364, 12.755, 0.0], [0.0, 0.0, 14.0]], "empty": ["C -1.21 3.51 0.00", "O 0.00 2.83 0.00", "C -1.23 4.93 0.00", "C 2.43 -2.80 0.00", "C 3.66 -3.53 0.00", "O 2.45 -1.41 0.00", "O 2.45 1.41 0.00", "C 3.64 0.70 0.00", "C 1.21 3.51 0.00", "C 2.43 2.80 0.00", "C 1.23 4.93 0.00", "C 3.64 -0.70 0.00", "C 4.89 -1.40 0.00", "C 4.89 1.40 0.00", "C 3.66 3.53 0.00", "C -3.64 0.70 0.00", "C -2.43 -2.80 0.00", "C -1.21 -3.51 0.00", "C -3.64 -0.70 0.00", "O -2.45 -1.41 0.00", "O -2.45 1.41 0.00", "C -2.43 2.80 0.00", "O 0.00 -2.83 0.00", "C 1.21 -3.51 0.00"], "landing_from_above": ["Sn 0.02 0.01 0.00", "C -1.22 3.51 0.00", "O 0.00 2.81 0.01", "C -1.23 4.94 0.01", "C 2.43 -2.82 0.00", "C 3.66 -3.53 0.01", "O 2.43 -1.41 0.00", "O 2.44 1.41 -0.01", "C 3.65 0.70 -0.01", "C 1.22 3.51 0.01", "C 2.43 2.81 0.00", "C 1.23 4.94 0.01", "C 3.65 -0.70 0.00", "C 4.89 -1.41 0.00", "C 4.89 1.41 -0.01", "C 3.66 3.53 -0.01", "C -3.65 0.70 0.00", "C -2.43 -2.81 0.01", "C -1.22 -3.51 0.00", "C -3.65 -0.70 0.00", "O -2.44 -1.41 0.01", "O -2.43 1.41 -0.01", "C -2.43 2.81 0.00", "O 0.00 -2.81 -0.01", "C 1.22 -3.51 0.00"]}, "run_times": ["relaxation with r²SCAN+rVV10 in our DFT code (2 atoms): 4 s on 8 vCPUs (AMD EPYC).", "starting structures, relaxed by the learned potential PET-MAD-S 1.6 (66 atoms): 47 s on 4 vCPUs (AMD EPYC).", "r²SCAN+rVV10 relaxations in our DFT code, with searches for lower electronic states, 10 runs (66 to 67 atoms): 65 to 367 s each on 16 vCPUs (AMD EPYC, Intel Xeon).", "a search for resting places and paths, by the learned potential PET-MAD-S 1.6 (67 atoms): 83 s on 8 vCPUs (Intel Xeon).", "single points in our DFT code, with searches for lower electronic states, by r²SCAN+rVV10, rev-vdW-DF2, RPBE, 4 runs (1 to 67 atoms): 205 to 729 s each on 16 vCPUs (AMD EPYC, AMD EPYC 9755).", "HSE06+rVV10 single point in our DFT code, started from r²SCAN+rVV10's, with searches for lower electronic states, 3 runs (1 to 67 atoms): 24 to 38 s each on one H200.", "r²SCAN+rVV10 relaxation of the solid metal in our DFT code (2 atoms): 47 s on 8 vCPUs (AMD EPYC)."]}